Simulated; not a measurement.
{"formula": "InHfNbO6", "space_group": "P-31c", "property": "Bader charges", "method": {"name": "r²SCAN, with Bader's analysis of the density", "program": "our DFT code", "known_error": "In our tests on over 100 crystals, our DFT code's and VASP's mean charges of an element differed by 0.01 e in the median, and by about 0.3 e at most, in perchlorates, where our DFT code's match a calculation with all the electrons."}, "notes": ["A Bader charge is not an oxidation state: in a salt it's usually smaller, and in an alloy it also counts how the atoms share the space.", "Our own script averages the atoms' charges, and gives any maximum of the density on a bond between two like atoms of a non-metal or metalloid to those atoms.", "The values leave out spin–orbit coupling.", "The remaining notes are on the crystal's structure and ground state.", "In a wide-gap oxide of Ti, V, Nb, Ta, Mo or W, the gap in r²SCAN is typically 0 to 15% below the measured edge of absorption, by our tests."], "structure": {"cell": {"a": 5.307, "c": 9.1}, "sites": [["In", "2b", 0, 0, 0], ["Hf", "2c", "1/3", "2/3", 0.25], ["Nb", "2d", "2/3", "1/3", 0.25], ["O", "12i", 0.0124, 0.3535, 0.6331]], "relaxed_in": "r²SCAN", "starting_structure": "a calculated one from the Alexandria database"}, "values": {"mean_charges_e": {"In": 2.06, "Hf": 2.69, "Nb": 2.86, "O": -1.27}, "mean_basin_volumes_Å3": {"In": 12.0, "Hf": 9.9, "Nb": 8.9, "O": 13.4}}, "ground_state": {"method": "r²SCAN", "program": "our DFT code", "energy_above_hull_meV_per_atom": 101, "magnetic_order": "none"}, "run_times": {"this_property": ["Our DFT code, r²SCAN single point with Bader charges (18 atoms, 196 k-points): 24 s on 4 vCPUs (AMD EPYC)."]}}